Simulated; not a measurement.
{"formula": "MgSe", "space_group": "F-43m", "property": "point defect", "of": {"defect": "Br on Se's site"}, "method": {"name": "HSE06 supercell at one k-point, with the atoms held where r²SCAN+rVV10 left them after a search in PBEsol, and corrected for its size", "program": "VASP 6.6.1, with our DFT code for the band gap and the permittivities, and pydefect 0.10.1 for the correction"}, "notes": ["Charges from +1 to −1 were calculated, in a supercell of 54 atoms whose images lie 12.6 Å apart. There, at one mean-value k-point, away from Γ, VASP relaxed nine defect structures with PBEsol, and then, with r²SCAN+rVV10, the best at each charge that the defect held. A relaxation stops, often at its first step in the second functional, once it is predicted to gain under 4 meV more in the first or 8 meV in the second, and that gain is counted. One that runs out of steps may have up to 50 meV left. The size correction (after Kumagai and Oba) uses a static permittivity of 6.6.", "Only the nearest neighbours are listed, so longer bonds may be left out.", "The remaining notes are on the crystal's structure and ground state.", "The gap in r²SCAN+rVV10 is typically 20 to 30% too narrow, by our tests."], "caution": "Some of these results are doubtful; see the notes after them.", "structure": {"cell": {"a": 5.928}, "sites": [["Mg", "4a", 0, 0, 0], ["Se", "4c", 0.25, 0.25, 0.25]], "relaxed_in": "r²SCAN+rVV10", "starting_structure": "a calculated one from the Open Quantum Materials Database"}, "values": {"host_band_gap_eV": 3.67, "stable_charges": [1, 0], "transition_levels": [{"charges": "+1/0", "above_valence_band_eV": 3.6, "below_conduction_band_eV": 0.07, "kind": "shallow donor"}]}, "ground_state": {"method": "r²SCAN+rVV10", "program": "our DFT code", "energy_above_hull_meV_per_atom": 24, "magnetic_order": "none"}, "notes_on_the_results": {"notes": ["VASP then ran HSE06 on two of the defect's structures and on the perfect cell, with the atoms held. Those are the states that were stable in r²SCAN or might become so, and the hybrid hasn't tested any other charge. The valence-band top is the perfect cell's highest level, moved by r²SCAN's step from its k-point to the true top, and the gap of 3.7 eV is HSE06's by our DFT code.", "As the Fermi level rises through the gap, the defect's charge goes from +1 to 0. (+1/0) is shallow: no deeper state of its electron was found, and a hydrogen-like model with a calculated band mass of 0.22 free-electron masses binds it by roughly 0.068 eV. No negative state was found to be stable in the gap.", "Counting from the valence-band top, the study from r²SCAN+rVV10's energies, in the same gap, has (+1/0) shallow, about 0.068 eV from the conduction-band bottom by a hydrogen-like model.", "At a charge of +1, it has 4 Mg at 2.75 to 2.78 Å, where Se had 4 Mg at 2.57 Å.", "At a charge of −1 the extra electrons spread widely from each of the search's usual starting structures that settled in PBEsol, whose conduction band lies too low. So three distorted starting structures were relaxed again at a k-point where that band lies 0.27 eV higher. None gave a settled structure with those electrons localised in the gap. A DX centre isn't ruled out.", "A shallow level's depth isn't the hybrid's own, since the model takes its mass and permittivity from the study in r²SCAN. HSE06 often makes so wide a gap too narrow, by a few tenths of an eV or, in the widest, by over 2 eV, so levels may lie further from one edge or both than is given, and one just inside the true gap may be missed.", "The remaining notes are on the crystal's structure and ground state.", "The crystal lies 24 meV per atom above another structure of this formula, a measured one (COD 9008673) in space group Fm-3m."], "on_the_method": {"known_error": "Twenty donors' levels were 0.13 eV from measured ones on average, but the eight deeper than 0.1 eV were 0.3 off and the worst 1.2."}}, "run_times": {"this_property": ["Our DFT code, r²SCAN single point, 2 runs (2 atoms): 3 s (9×9×9 k-mesh) and 4 s (6×6×6 k-mesh) on 4 vCPUs (AMD EPYC).", "Our DFT code, r²SCAN single point with band energies, 2 runs (2 atoms, 6×6×6 k-mesh): 3 s (bands at 45 k-points) and 5 s (bands at 2 k-points) on 4 vCPUs (AMD EPYC).", "Our DFT code, HSE06 single point with band energies (2 atoms, 5×5×5 k-mesh, bands at 2 k-points): 7 s on 16 vCPUs (AMD EPYC).", "Our DFT code, r²SCAN single point with band energies (2 atoms, 7×7×7 k-mesh, bands at 4 k-points): 3 s on 4 vCPUs (Intel Xeon 6975P-C).", "Our DFT code, r²SCAN DFPT Γ-point phonons, permittivity and Born charges with their ground state (2 atoms, 6×6×6 k-mesh, further k-points of its own for the field's response): 8 s on 4 vCPUs (Intel Xeon Platinum 8488C).", "pydefect, finite-size charge corrections, 9 runs: 2 s each on 4 vCPUs (AMD EPYC), summing to 18 s.", "Its runs, timed or not, include those on the perfect crystal, and the semilocal search for the defect's structures."]}}